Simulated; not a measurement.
{"formula": "Co3Ge2Si", "space_group": "P1", "property": "Bader charges", "method": {"name": "r²SCAN, with Bader's analysis of the density", "program": "our DFT code", "known_error": "In our tests on over 100 crystals, our DFT code's and VASP's mean charges of an element differed by 0.01 e in the median, and by about 0.3 e at most, in perchlorates, where our DFT code's match a calculation with all the electrons."}, "notes": ["Sites are numbered by element in the order of the structure's list, and are given only where an element's atoms differ by 0.05 e or more.", "A Bader charge is not an oxidation state: in a salt it's usually smaller, and in an alloy it also counts how the atoms share the space.", "Our own script averages the atoms' charges, and gives any maximum of the density on a bond between two like atoms of a non-metal or metalloid to those atoms.", "Electrons between the atoms, as in an electride, count as an atom's unless the density has a maximum there.", "The remaining notes are on the crystal's structure and ground state.", "r²SCAN puts the magnetic metals Cr, Fe and Co too low in energy beside many of their compounds, so one that has been made can seem unstable, most of all where that element is among its competing phases."], "structure": {"cell": {"a": 4.512, "b": 4.517, "c": 13.544, "alpha": 90.41, "beta": 90.2, "gamma": 90.21}, "sites": [["Co", "1a", 0, 0, 0], ["Co", "1a", 0.0009, 0.0015, 0.6627], ["Co", "1a", 0.2785, 0.5075, 0.0699], ["Co", "1a", 0.2855, 0.5025, 0.3997], ["Co", "1a", 0.283, 0.504, 0.7352], ["Co", "1a", 0.4968, 0.7867, 0.9035], ["Co", "1a", 0.499, 0.7852, 0.5683], ["Co", "1a", 0.5016, 0.7868, 0.2318], ["Co", "1a", 0.7739, 0.2745, 0.4909], ["Co", "1a", 0.7726, 0.2762, 0.8271], ["Co", "1a", 0.7797, 0.2755, 0.1604], ["Co", "1a", 1.0015, 0.9949, 0.3258], ["Ge", "1a", 0.2975, 0.2973, 0.2268], ["Ge", "1a", 0.2973, 0.2974, 0.8962], ["Ge", "1a", 0.2996, 0.2967, 0.5605], ["Ge", "1a", 0.7935, 0.4849, 0.0036], ["Ge", "1a", 0.7949, 0.4821, 0.6683], ["Ge", "1a", 0.7978, 0.4816, 0.3322], ["Ge", "1a", 0.9796, 0.8005, 0.4989], ["Ge", "1a", 0.9782, 0.8025, 0.8347], ["Si", "1a", 0.4794, 0.9794, 0.3924], ["Si", "1a", 0.4776, 0.9814, 0.728], ["Si", "1a", 0.4793, 0.978, 0.0639], ["Si", "1a", 0.9801, 0.8046, 0.166]], "relaxed_in": "r²SCAN", "starting_structure": "a calculated one from the Materials Project"}, "values": {"mean_charges_e": {"Co": -0.22, "Ge": 0.14, "Si": 0.39}, "charges_of_unlike_sites_e": {"Co1": -0.23, "Co2": -0.19, "Co3": -0.27, "Co4": -0.2, "Co5": -0.19, "Co6": -0.19, "Co7": -0.19, "Co8": -0.26, "Co9": -0.21, "Co10": -0.21, "Co11": -0.27, "Co12": -0.25}, "mean_basin_volumes_Å3": {"Co": 10.9, "Ge": 12.5, "Si": 11.2}}, "ground_state": {"method": "r²SCAN", "program": "our DFT code", "energy_above_hull_meV_per_atom": 79, "magnetic_order": "none"}, "run_times": {"this_property": ["Our DFT code, r²SCAN single point with Bader charges (24 atoms, 324 k-points): 4.2 min on 16 vCPUs (AMD EPYC)."]}}